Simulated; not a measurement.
{"step": "Pt(PF3)3* → Pt(PF3)2* + PF3*", "face": "Pt(111)", "about": "Part of a network of reactions for the thermal atomic layer deposition of Pt on itself. The slab was cut from the crystal at rev-vdW-DF2's lattice (a = 3.954 Å), and is 6.8 Å thick, with its lowest 50% of atoms held. In rev-vdW-DF2's tests of this slab with Cl, CO and an adatom, a finer k-mesh than the energies' moved an energy of adsorption by up to 0.02 eV (1.5%), a wider cell (where the site was the same) by 0.03 eV (1.7%), and more held layers by 0.04 eV (2.7%), where the percentages are of those energies' mean size.", "method": "Plane-wave PAW DFT in our DFT code. rev-vdW-DF2 made the structures and vibrations, from starts that learned potentials proposed, and r²SCAN+rVV10, optB88-vdW and RPBE are single points on those structures. optB88-vdW is close kin to rev-vdW-DF2, so their agreement shows little, and RPBE has no dispersion, so it binds large fragments too weakly. A star marks what is adsorbed. Each fragment is alone in its cell on a clean face, where a film that grows is crowded and rough. Energies are electronic, with no zero-point energy unless they say so. The slab is Pt100, with its lowest 50 atoms held, in a cell of 1.69 nm² by 25 Å, with a dipole correction. Its k-mesh is 2×2 shifted for structures and 2×2 shifted for energies, which are extrapolated from a Gaussian smearing of 0.2 eV. Each energy had a search for lower electronic states. rev-vdW-DF2's also tested for a magnet, and the other methods have spin only where it found one. Wavenumbers are with the slab held still, so by the reduced mass the stretch of a bond to one of its atoms is too low, by up to about half where that atom is much the lighter. Reactants and products are each at their lowest found, and apart, from runs that aren't among those timed here. Atoms count as bonded within 1.22 times the sum of their covalent radii plus 0.1 Å, and hollows of different stacking aren't told apart.", "search": "The learned potential PET-MAD began 18 scans and 40 guesses with the bonds half made, and refined the lowest, which it also tried at 24 other places. Another learned potential climbed from 32 copies of the lowest tops. DFT tried 2 of the lowest paths, and a lower one may exist. Moves between sites and conformers are taken to be faster than the step. One calculator jumped between all these structures, which is the likely cause of any warning on its trajectory's energy.", "known_errors": ["Against 15 barriers of small molecules on Ru, Rh, Ir and NiAl, derived from measurements (three are those of functionals that match molecular beams, one of them RPBE), the mean absolute error was 0.41 eV (46% of the mean size) in rev-vdW-DF2, 0.50 (55%) in r²SCAN+rVV10, 0.35 (39%) in optB88-vdW and 0.16 (18%) in RPBE. On average rev-vdW-DF2 put the 7 from the gas 0.56 eV (77%) too low, the 5 splittings on the surface 0.29 eV (31%) too low and the 3 recombinations 0.28 eV (22%) too high. In rev-vdW-DF2, 29 differences between them of over 0.2 eV (0.87 on average) were 58% off, and 86% had the right sign. So rev-vdW-DF2 missed our pass mark (0.2 eV and 25%, with differences under 50% off and 85% right in sign). RPBE met it. Trends between faces are barely tested. No measured case had a halogen, a precursor or a large ligand, or was on Mo or a silicide.", "In all 26 whole reactions that were checked against tabulated enthalpies (of metal halides, carbonyls and RuO₄), all four methods put the way from the gaseous precursor to the film too far uphill, by a mean 1.6 to 1.9 eV a molecule (47% to 57% of the mean size). Their spread doesn't show this error, and how it's shared among the steps is unknown.", "A random 162 steps were searched again on PET-MAD alone, about three times as hard and from another seed. In rev-vdW-DF2 its top was over 0.1 eV lower (about 14% of a typical barrier) in 24, and that much higher in 11. Only 10 of the lower ones were converged saddles that lead to the products, and those were at most 0.5 eV lower.", "As a test of the program alone, VASP made r²SCAN+rVV10 single points on the same structures for 1099 steps of smaller fragments without spin. Its barriers differed from our DFT code's by a mean 0.004 eV (0.6% of their mean size), and by at most 0.03."], "outcome": "On the lowest proposed path DFT found no saddle, and its start relaxed straight to the products. The top is no stationary point: DFT relaxed it with its reacting coordinates held where PET-MAD's path was highest, and with springs on any other bond within the adsorbate that was about to part.", "reaction_energy_eV": {"rev-vdW-DF2": -1.11, "r²SCAN+rVV10": -1.32, "optB88-vdW": -1.06, "RPBE": -1.27, "range": "0.26 eV, 22% of their mean size (0.26 eV without RPBE)", "signs": "agree"}, "in_rev-vdW-DF2": {"apart": {"Pt(PF3)3*": "Pt to 3 Pt", "Pt(PF3)2*": "Pt to 3 Pt", "PF3*": "P to 1 Pt"}, "along_the_path": {"top": {"eV_against_the_top_on_the_structures_mesh": 0.0, "parting_Pt1–P7_Å": 2.82, "bonded": "Pt to 4 Pt; P to 1 Pt (×2)"}, "after": {"eV_against_the_top_on_the_structures_mesh": -0.04, "parting_Pt1–P7_Å": 3.29, "bonded": "Pt to 3 Pt; P to 1 Pt (×2)"}}, "at_the_top": {"bonds_to_the_slab_Å": {"Pt1–Pt(s)": [2.56, 2.65, 3.03, 3.06], "P3–Pt(s)": [2.18], "P7–Pt(s)": [2.19]}, "own_bonds_Å": {"Pt1–P3": 2.92, "F2–P3": 1.58, "P3–F4": 1.57, "P3–F5": 1.58, "Pt1–P7": 2.82, "F6–P7": 1.59, "P7–F8": 1.58, "P7–F9": 1.57, "Pt1–P11": 2.17, "F10–P11": 1.57, "P11–F12": 1.57, "P11–F13": 1.57}, "bader_charge_e": 0.43, "bader_charges_e": {"Pt1": -0.13, "F2": -0.79, "P3": 2.57, "F4": -0.79, "F5": -0.8, "F6": -0.79, "P7": 2.54, "F8": -0.79, "F9": -0.79, "F10": -0.78, "P11": 2.58, "F12": -0.79, "F13": -0.79}, "work_function_eV": {"clean": 5.94, "with_it": 5.7}, "d_band_centre_of_the_bonded_atoms_when_clean_eV": -2.17, "largest_move_of_a_slab_atom_Å": 0.31, "wavenumbers_cm-1": "24i 29 32 36 42 44 61 71 78 87 108 117 170 174 190 191 198 202 206 207 240 311 318 348 362 378 383 493 497 505 770 788 799 809 828 833 850 857 864", "structure_Å": "Pt1 0.00 0.00 2.08; F2 -1.72 -2.11 3.27; P3 -0.61 -2.84 2.42; F4 0.58 -2.89 3.45; F5 -1.12 -4.30 2.73; F6 -1.23 4.16 2.74; P7 -0.65 2.72 2.44; F8 -1.75 1.97 3.28; F9 0.52 2.84 3.49; F10 1.36 -0.02 5.04; P11 1.65 0.00 3.49; F12 2.68 1.18 3.44; F13 2.69 -1.18 3.41; Pt(s) -0.27 2.47 0.29; Pt(s) 1.35 0.04 -0.09; Pt(s) -0.27 -2.44 0.30; Pt(s) -1.72 0.03 0.06"}}, "notes": ["Whatever has over nine atoms other than H is in a wider cell than the rest. Each energy is taken against its own cell's clean slab.", "In rev-vdW-DF2, r²SCAN+rVV10, optB88-vdW, RPBE the top lies below the reactants or the products, so the barrier is at least the rise to the higher of those."], "run_times": ["a search for a fragment's poses with the learned potential PET-MAD (113 atoms): 1,213 s on 16 vCPUs (AMD EPYC).", "a search for a step's saddles with the learned potential PET-MAD (113 atoms): 1,398 s on 16 vCPUs (Intel Xeon).", "rev-vdW-DF2 search for a saddle and its ends in our DFT code, with the learned potential PET-MAD choosing the steps, 2 runs (113 atoms): 1,068 to 2,435 s each on 16 vCPUs (AMD EPYC).", "rev-vdW-DF2 relaxation of a slab in our DFT code (100 atoms): 124 s on 16 vCPUs (Intel Xeon).", "rev-vdW-DF2 single point on a slab in our DFT code, with a search for lower electronic states, 3 runs (100 to 113 atoms): 39 to 723 s each on 16 vCPUs (AMD EPYC).", "r²SCAN+rVV10 single point on a slab in our DFT code, with a search for lower electronic states, 2 runs (100 to 113 atoms): 258 to 521 s each on 16 vCPUs (AMD EPYC, Intel Xeon).", "optB88-vdW single point on a slab in our DFT code, with a search for lower electronic states, 2 runs (100 to 113 atoms): 83 to 229 s each on 16 vCPUs (AMD EPYC, Intel Xeon).", "RPBE single point on a slab in our DFT code, with a search for lower electronic states, 2 runs (100 to 113 atoms): 87 to 174 s each on 16 vCPUs (Intel Xeon).", "searches for saddles and their ends with a learned potential, and not DFT (113 atoms): 33 s on one shared H100.", "rev-vdW-DF2 force constants of an adsorbate by finite differences in our DFT code, 3 runs (113 atoms): 1,247 to 1,703 s each on 16 vCPUs (AMD EPYC, Intel Xeon)."]}